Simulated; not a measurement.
{"formula": "C5H9N2NaO6", "space_group": "P-1", "property": "lattice thermal conductivity", "of": {"temperature_K": 300}, "method": {"name": "the phonons' Boltzmann equation by relaxation times, with three-phonon and isotope scattering, and wave-like tunnelling between branches, on forces from r²SCAN+rVV10", "program": "The DFT code and phono3py 4.13, with our own scripts for the force constants", "known_error": "In our tests near 300 K, some in PBEsol, crystals that were too anharmonic for this method or had imaginary modes came out at 0.3 to 4 times the measured value."}, "notes": ["Hydrogen's zero-point motion is large, and its effect on the force constants is left out. An element's sites are numbered in the order in which the structure lists them.", "Wavevectors q are in the reciprocal axes of the conventional cell.", "The remaining notes are on the crystal's structure and ground state.", "The gap in r²SCAN+rVV10 is typically 20 to 30% too narrow, by our tests."], "caution": "Some of these results are doubtful; see the notes after them.", "structure": {"cell": {"a": 6.319, "b": 6.742, "c": 10.869, "alpha": 74.98, "beta": 77.78, "gamma": 77.07}, "sites": [["Na", "2i", 0.2432, 0.0985, 0.4498], ["C", "2i", 0.2557, 0.35, 0.9231], ["C", "2i", 0.3006, 0.7751, 0.0858], ["C", "2i", 0.3329, 0.2779, 0.038], ["C", "2i", 0.404, 0.3618, 0.803], ["C", "2i", 0.4385, 0.7835, 0.9669], ["O", "2i", 0.0325, 0.9239, 0.3659], ["O", "2i", 0.0913, 0.4006, 0.3214], ["O", "2i", 0.1402, 0.8794, 0.863], ["O", "2i", 0.3373, 0.4336, 0.6953], ["O", "2i", 0.4747, 0.7681, 0.5003], ["O", "2i", 0.4645, 0.8866, 0.747], ["N", "2i", 0.3444, 0.854, 0.8526], ["N", "2i", 0.374, 0.7069, 0.197], ["H", "2i", 0.0373, -0.0054, 0.7076], ["H", "2i", 0.0621, 0.5313, 0.6822], ["H", "2i", 0.0818, 0.4039, 0.9198], ["H", "2i", 0.1248, 0.8295, 0.089], ["H", "2i", 0.1539, 0.828, 0.3286], ["H", "2i", 0.1758, 0.5123, 0.2988], ["H", "2i", 0.2251, 0.2723, 0.1305], ["H", "2i", 0.4272, 0.6588, 0.5724], ["H", "2i", 0.466, 0.3017, 0.5717]], "relaxed_in": "r²SCAN+rVV10", "starting_structure": "a measured one from the Crystallography Open Database"}, "values": {"conductivity_W_per_m_K": null}, "ground_state": {"method": "r²SCAN+rVV10", "program": "dft", "energy_above_hull_meV_per_atom": 273, "magnetic_order": "none"}, "notes_on_the_results": {"notes": ["The conductivity isn't settled, since the fitted force constants give imaginary phonons, among them one of 14i cm⁻¹ at q = (1/2, 0, 0) (in the Brillouin zone of P-1), moving the atoms mostly along b, with 45% of its kinetic energy on O (19% on O3 and 10% on O2), 26% on C (13% on C2) and 15% on N (14% on N2), so the crystal may be unstable at 0 K in this method, though the error from the fit or the k-points can be as large in a soft mode.", "With the imaginary modes simply left out, phono3py gives 1.3 W/(m K) at 300 K, as a mean over directions, with principal values from 0.69 to 1.9. That is by relaxation times and tunnelling, and without four-phonon scattering. It may be far off, and counts as no value. In our test in DFT, five real crystals with modes of up to 110i cm⁻¹ came out at 0.3 to 1.9 times their measured conductivities.", "In its harmonic spectrum, by frozen waves, a mode at Γ or on the zone's boundary is too soft, beside the calculation's noise, to be sure of its frequency or that it's real.", "The remaining notes are on the crystal's structure and ground state.", "Its volume ends 6% smaller than in the measured structure from which it began. The calculation leaves out thermal and zero-point expansion."]}, "run_times": {"this_property": ["Drawing of randomly displaced supercells: 13 s on 4 vCPUs (AMD EPYC).", "r²SCAN+rVV10 single point, 146 runs: from 6 s (138 atoms, 4 k-points) to 53 s (230 atoms, 6 k-points) on 16 vCPUs, summing to 47 min.", "r²SCAN DFPT permittivity and Born charges with their ground state (46 atoms, 40 k-points, further k-points of its own for the field's response): 31 s on 16 vCPUs (Intel Xeon).", "phono3py, harmonic phonons, after a fit of force constants to given forces (46 atoms, 105 q-points): 70 min on 16 vCPUs (Intel Xeon).", "phono3py, phonon Boltzmann transport by relaxation times with three-phonon scattering, after a fit of force constants to given forces (46 atoms, 105 q-points): 1.7 h on 16 vCPUs (Intel Xeon).", "Together these used 58 vCPU-hours."]}}